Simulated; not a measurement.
{"formula": "La3RuZn", "space_group": "P-1", "property": "plasma frequency and Fermi velocity", "method": {"name": "r²SCAN", "program": "The DFT code and BoltzTraP2 26.3.1", "known_error": "In our tests on 28 metals, its plasma frequencies missed the measured ones by 13% in the median and were mostly too high, most of all in the magnets Fe and FeSn, at 1.7 and 2.6 times the measured."}, "notes": ["BoltzTraP2 interpolated the bands from 2991 irreducible k-points. The sums over the Fermi surface are at 300 K, without spin–orbit coupling. The plasma frequency is Drude's, unscreened. All electrons are taken to have one mean free path λ, which isn't calculated. Correlations that make electrons heavier are left out."], "values": {"plasma_frequency_eV": 2.42, "rms_fermi_velocity_1e5_m_per_s": 2.94, "resistivity_times_mean_free_path_1e-16_ohm_m2": 26.3, "lowest_plasma_frequency_eV": 2.09, "highest_plasma_frequency_eV": 2.6, "resistivity_times_mean_free_path_along_best_axis_1e-16_ohm_m2": 23.5, "resistivity_times_mean_free_path_along_worst_axis_1e-16_ohm_m2": 33.3}, "structure": {"cell": {"a": 5.808, "b": 6.777, "c": 8.707, "alpha": 99.93, "beta": 104.72, "gamma": 115.35}, "sites": [["La", "2i", 0.0493, 0.1874, 0.3346], ["La", "2i", 0.275, 0.8336, 0.1116], ["La", "2i", 0.3636, 0.4756, 0.7629], ["Ru", "2i", 0.2355, 0.1606, 0.9632], ["Zn", "2i", 0.3673, 0.7769, 0.4833]], "relaxed_in": "r²SCAN", "starting_structure": "a calculated one from the Alexandria database"}, "ground_state": {"method": "r²SCAN", "program": "dft", "energy_above_hull_meV_per_atom": 47, "magnetic_order": "none"}, "notes_on_the_results": {"notes": ["The plasma frequency is 2.60 eV at 27° from the normal to the ac plane, 2.55 at 2° from [1−11] and 2.09 at 15° from [10−1], with a root mean square of 2.42. On their own k-mesh, these sums have 0.74 states per eV and atom at the Fermi level.", "The resistivity times λ is 23.5 × 10⁻¹⁶ Ω m² at 14° from [101], 24.0 at 12° from the normal to the ac plane and 33.3 at 15° from [10−1], with a harmonic mean of 26.3."]}, "run_times": {"this_property": ["r²SCAN single point with band energies, 8 runs (10 atoms, 168 k-points): from 23 s (bands at 141 k-points) to 69 s (bands at 1,496 k-points) on 16 vCPUs (AMD EPYC), summing to 5.8 min.", "BoltzTraP2, band interpolation and Boltzmann transport, 4 runs (10 atoms, 7 bands): from 3 s (141 irreducible k-points) to 56 s (2,991 irreducible k-points) on 4 vCPUs (AMD EPYC), summing to 70 s.", "Together these used 97 vCPU-minutes."]}}